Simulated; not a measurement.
{"formula": "TiGeSb", "space_group": "P4/nmm", "property": "plasma frequency and Fermi velocity", "method": {"name": "r²SCAN", "program": "The DFT code and BoltzTraP2 26.3.1", "known_error": "In our tests on 28 metals, its plasma frequencies missed the measured ones by 13% in the median and were mostly too high, most of all in the magnets Fe and FeSn, at 1.7 and 2.6 times the measured."}, "notes": ["BoltzTraP2 interpolated the bands from 180 irreducible k-points. The sums over the Fermi surface are at 300 K, without spin–orbit coupling. The plasma frequency is Drude's, unscreened. All electrons are taken to have one mean free path λ, which isn't calculated. Correlations that make electrons heavier are left out."], "structure": {"origin_choice": 2, "cell": {"a": 3.7, "c": 8.247}, "sites": [["Ti", "2c", 0.25, 0.25, 0.247], ["Ge", "2a", 0.75, 0.25, 0], ["Sb", "2c", 0.25, 0.25, 0.6161]], "relaxed_in": "r²SCAN", "starting_structure": "a measured one from the Crystallography Open Database"}, "values": {"plasma_frequency_eV": 4.04, "rms_fermi_velocity_1e5_m_per_s": 5.38, "resistivity_times_mean_free_path_1e-16_ohm_m2": 17.2, "lowest_plasma_frequency_eV": 2.34, "highest_plasma_frequency_eV": 4.66, "resistivity_times_mean_free_path_along_best_axis_1e-16_ohm_m2": 13.0, "resistivity_times_mean_free_path_along_worst_axis_1e-16_ohm_m2": 48.2}, "ground_state": {"method": "r²SCAN", "program": "dft", "energy_above_hull_meV_per_atom": 0, "magnetic_order": "none"}, "notes_on_the_results": {"notes": ["The plasma frequency is 4.66 eV in the ab plane and 2.34 along c, with a root mean square of 4.04.", "The resistivity times λ is 13.0 × 10⁻¹⁶ Ω m² in the ab plane and 48.2 along c, with a harmonic mean of 17.2."]}, "run_times": {"this_property": ["r²SCAN single point with band energies, 2 runs (6 atoms, 384 k-points): 6 s (bands at 75 k-points) and 9 s (bands at 180 k-points) on 4 vCPUs (AMD EPYC).", "r²SCAN single point with band energies (6 atoms, 384 k-points, bands at 320 k-points): 4 s on 16 vCPUs (AMD EPYC).", "BoltzTraP2, band interpolation and Boltzmann transport, 2 runs (6 atoms, 4 bands): 3 s (180 irreducible k-points) and 4 s (75 irreducible k-points) on 4 vCPUs (Intel Xeon).", "Together these used 2.5 vCPU-minutes."]}}